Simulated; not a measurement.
{"layers_of": "N(CH3)3", "formula": "C3H9N", "series": "Only the coverage changes.", "face": "Rh(111)", "about": "Part of a network of reactions for the thermal atomic layer deposition of Rh on itself. The slab was cut from the crystal at rev-vdW-DF2's lattice (a = 3.811 Å), and is 6.6 Å thick, with its lowest 50% of atoms held. In rev-vdW-DF2's tests of this slab with Cl, CO and an adatom, a finer k-mesh than the energies' moved an energy of adsorption by up to 0.01 eV (0.6%), a wider cell (where the site was the same) by 0.04 eV (2.1%), and more held layers by 0.06 eV (3.0%), where the percentages are of those energies' mean size. The clean slab has no moment in rev-vdW-DF2, but r²SCAN+rVV10 has a magnetic state that is 3 meV an atom lower, which isn't used.", "method": "Plane-wave PAW DFT in our DFT code. rev-vdW-DF2 made the structures and vibrations, from starts that learned potentials proposed, and r²SCAN+rVV10, optB88-vdW and RPBE are single points on those structures. optB88-vdW is close kin to rev-vdW-DF2, so their agreement shows little. RPBE has no dispersion, so it binds large fragments too weakly, to the slab and to each other. A star marks what is adsorbed. Energies are electronic, with no zero-point energy unless they say so. PET-MAD ran with D3 dispersion. The slab is Rh64, with its lowest 32 atoms held, in a cell of 1.01 nm² by 25 Å, with a dipole correction. Its k-mesh is 2×2 shifted for structures and 3×3 shifted for energies, which are extrapolated from a Gaussian smearing of 0.2 eV. Each energy had a search for lower electronic states. rev-vdW-DF2's also tested for a magnet, and the other methods have spin only where it found one. Each layer is the lowest that was found with every copy whole and touching the slab, and with no atom of the slab over about 1.8 Å from its site. It has to repeat with the cell, so an order that doesn't fit is missed. Copies may not come within bonding distance, of about 1.25 single bonds, except by metal, Si or B atoms, or as bare P. Nothing here tests a layer against breaking up, or against a compound of the film.", "known_errors": ["Against 9 binding energies of H, O and small molecules on Ru, Rh and Ir, derived from measurements, the mean absolute error was 0.33 eV (29% of the mean size) in rev-vdW-DF2, 0.49 (43%) in r²SCAN+rVV10, 0.33 (29%) in optB88-vdW and 0.29 (25%) in RPBE. In rev-vdW-DF2, all of them were too strong. RPBE's error is mostly that of NH₃ and two alkanes, which it binds too weakly or not at all. In rev-vdW-DF2, 7 differences between them of over 0.2 eV (0.61 on average) were 25% off, and 100% had the right sign. So rev-vdW-DF2 missed our pass mark (0.2 eV and 25%, with differences under 50% off and 85% right in sign). Trends between faces are barely tested. No measured case had a halogen, a precursor or a large ligand, or was on Mo or a compound.", "Against the 7 densest layers seen in vacuum on Ru and Rh, the mean absolute error was 0.10 of a layer (17% of the mean size) in rev-vdW-DF2, 0.14 (23%) in r²SCAN+rVV10, 0.10 (17%) in optB88-vdW and 0.08 (14%) in RPBE. Ours end where one more molecule binds by under 30 kT, partly at assumed temperatures, and Cl's and Br's were 56% and 31% too dense in rev-vdW-DF2, though slow sticking may limit the measured ones. Against 2 measured falls of binding with coverage on Ru, the mean absolute error was 0.18 eV (41% of the mean size) in rev-vdW-DF2, 0.15 (34%) in r²SCAN+rVV10, 0.18 (40%) in optB88-vdW and 0.07 (16%) in RPBE. So rev-vdW-DF2 met our pass mark (20% in the layers, and 0.2 eV and 50% in the falls). No measured case was of a large ligand, or on Mo or a compound.", "For 42 random fragments and faces, a search twice as long from another seed differed by 0.010 eV a copy on average over 216 counts (4% of their mean change with coverage), and 0.24 at worst, where no atom of the slab had moved by over 0.8 Å. Where one had, it was 0.037 eV a copy on average over 69 counts (11% of their mean change with coverage), and 0.23 at worst.", "In 54 random cases with no spin in the narrower cells, VASP's r²SCAN+rVV10 gave the changes in a copy's mean energy with coverage within 0.011 eV of this program's on average (2.4% of their mean size), and 0.05 eV at worst."], "search": "At each count the learned potential PET-MAD began 64 to 96 relaxations, of ordered and random arrangements and of changes to the lowest. Another learned potential also ranked the lowest, with short anneals. DFT relaxed up to 4 of each count, and a lower one may exist.", "reaction": "N(CH3)3(g) → N(CH3)3*", "how_to_read": "A further copy's energy is the mean for those added since the row before. Structures have z from the clean slab's highest atom, and leave out H. Distances between copies leave out H.", "clean_face_in_rev-vdW-DF2": {"sides_Å": [[10.78, 0.0], [-5.39, 9.34]], "repeats_of_its_smallest_cell": 16, "work_function_eV": 5.43, "highest_atoms_Å": "Rh -0.01 0.00 -2.17; Rh -1.35 2.34 -2.17; Rh -2.70 4.67 -2.17; Rh -4.05 7.00 -2.17; Rh 2.69 0.00 -2.17; Rh 1.34 2.34 -2.17; Rh -0.01 4.67 -2.17; Rh -1.35 7.01 -2.17; Rh 5.38 0.00 -2.17; Rh 4.04 2.34 -2.17; Rh 2.69 4.67 -2.17; Rh 1.34 7.01 -2.17; Rh 8.08 0.00 -2.17; Rh 6.73 2.34 -2.17; Rh 5.38 4.67 -2.17; Rh 4.04 7.01 -2.17; Rh -0.01 1.56 0.00; Rh -1.35 3.89 0.00; Rh -2.70 6.23 0.00; Rh -4.05 8.56 0.00; Rh 2.69 1.56 0.00; Rh 1.34 3.89 0.00; Rh -0.01 6.23 0.00; Rh -1.36 8.56 0.00; Rh 5.38 1.56 0.00; Rh 4.04 3.89 0.00; Rh 2.69 6.23 0.00; Rh 1.34 8.56 0.00; Rh 8.08 1.56 0.00; Rh 6.73 3.89 0.00; Rh 5.38 6.23 0.00; Rh 4.03 8.56 0.00"}, "layers": [{"copies": 1, "per_nm²": 1.0, "each_further_copy_eV": {"rev-vdW-DF2": -1.33, "r²SCAN+rVV10": -1.6, "optB88-vdW": -1.4, "RPBE": -0.1, "range": "1.50 eV, 135% of their mean size (0.27 eV without RPBE)", "signs": "agree"}, "in_rev-vdW-DF2": {"copies_by_their_bonds": {"N to 1 Rh": 1}, "bonds_to_the_slab_Å": {"N–Rh": "2.23"}, "mean_bader_charge_e": 0.16, "work_function_eV": 4.21, "largest_move_of_a_slab_atom_Å": 0.17, "structure_Å": "C -1.31 5.29 2.92; N -1.36 3.90 2.40; C -2.59 3.25 2.92; C -0.19 3.16 2.92"}}, {"copies": 2, "per_nm²": 2.0, "each_further_copy_eV": {"rev-vdW-DF2": -0.93, "r²SCAN+rVV10": -1.18, "optB88-vdW": -1.03, "RPBE": 0.36, "range": "1.54 eV, 176% of their mean size (0.25 eV without RPBE)", "signs": "differ, but only by RPBE's"}, "mean_of_all_copies_eV": {"rev-vdW-DF2": -1.13, "r²SCAN+rVV10": -1.39, "optB88-vdW": -1.22, "RPBE": 0.13}, "in_rev-vdW-DF2": {"copies_by_their_bonds": {"N to 1 Rh": 2}, "bonds_to_the_slab_Å": {"N–Rh": "2.27"}, "to_the_nearest_other_copy_Å": "3.97", "mean_bader_charge_e": 0.09, "work_function_eV": 3.48, "largest_move_of_a_slab_atom_Å": 0.18, "structure_Å": "C -1.94 5.12 2.98; N -1.61 3.78 2.44; C -2.69 2.86 2.86; C -0.35 3.31 3.03; C 1.65 6.82 3.01; N 2.92 6.34 2.43; C 3.24 5.00 2.98; C 3.99 7.27 2.87"}}, {"copies": 3, "per_nm²": 3.0, "each_further_copy_eV": {"rev-vdW-DF2": -0.61, "r²SCAN+rVV10": -0.83, "optB88-vdW": -0.76, "RPBE": 0.79, "range": "1.62 eV, 217% of their mean size (0.22 eV without RPBE)", "signs": "differ, but only by RPBE's"}, "mean_of_all_copies_eV": {"rev-vdW-DF2": -0.96, "r²SCAN+rVV10": -1.2, "optB88-vdW": -1.06, "RPBE": 0.35}, "in_rev-vdW-DF2": {"copies_by_their_bonds": {"N to 1 Rh": 3}, "bonds_to_the_slab_Å": {"N–Rh": "2.34 to 2.35"}, "to_the_nearest_other_copy_Å": "3.72", "mean_bader_charge_e": 0.06, "work_function_eV": 3.03, "largest_move_of_a_slab_atom_Å": 0.18, "structure_Å": "C 3.70 4.77 3.14; N 3.81 3.46 2.48; C 2.63 2.67 2.85; C 5.01 2.75 2.97; C -3.30 5.52 3.14; N -2.22 6.27 2.48; C -0.94 5.63 2.85; C -2.20 7.66 2.97; C 2.54 8.30 2.97; N 3.76 8.97 2.48; C 4.94 8.41 3.15; C 3.66 10.40 2.85"}}, {"copies": 4, "per_nm²": 4.0, "each_further_copy_eV": {"rev-vdW-DF2": 0.18, "r²SCAN+rVV10": -0.14, "optB88-vdW": 0.06, "RPBE": 2.28, "range": "2.42 eV, 364% of their mean size (0.32 eV without RPBE)", "signs": "differ"}, "mean_of_all_copies_eV": {"rev-vdW-DF2": -0.67, "r²SCAN+rVV10": -0.94, "optB88-vdW": -0.78, "RPBE": 0.83}, "in_rev-vdW-DF2": {"copies_by_their_bonds": {"N to 1 Rh": 4}, "bonds_to_the_slab_Å": {"N–Rh": "2.36"}, "to_the_nearest_other_copy_Å": "3.42", "mean_bader_charge_e": 0.04, "work_function_eV": 2.79, "largest_move_of_a_slab_atom_Å": 0.16, "structure_Å": "C 1.35 6.52 3.03; N 2.70 6.35 2.51; C 3.33 5.19 3.15; C 3.48 7.54 2.87; C 4.05 1.85 3.04; N 5.40 1.69 2.52; C 6.03 0.53 3.16; C 6.17 2.88 2.86; C 0.78 2.87 2.87; N 0.01 1.69 2.51; C -1.35 1.85 3.03; C 0.63 0.52 3.15; C -1.91 7.55 2.86; N -2.68 6.36 2.52; C -4.04 6.51 3.04; C -2.05 5.20 3.16"}}], "denser_layers": "With 5 copies PET-MAD's relaxations left no such layer: a copy rose out of contact with the slab (30 starts); two copies came within bonding distance (2 starts). DFT didn't try that count. So the last row is where the search ended, and a real layer may saturate before or after it.", "lower_structures": ["In rev-vdW-DF2, with 4 in the cell, a start in which a copy rose out of contact with the slab ended 0.32 eV a cell lower, so that layer is at best metastable."], "whether_the_methods_agree_on_further_copies": {"margin_eV": 0.05, "on_each_member's_sign": {"agree": 1, "disagree": 3}, "on_each_pair's_order": {"agree": 6, "disagree": 0}}, "run_times": ["a search for a fragment's layers with the learned potential PET-MAD (142 atoms): 1,270 s on 16 vCPUs (AMD EPYC).", "anneals by molecular dynamics, and relaxations with a learned potential, and not DFT, 4 runs (77 to 116 atoms): 85 to 142 s each on one shared H100.", "relaxations with a learned potential, and not DFT, 4 runs (77 to 116 atoms): 1 to 2 s each on one shared H100.", "rev-vdW-DF2 relaxation of a slab in our DFT code, 15 runs (64 to 116 atoms): 27 to 237 s each on 16 vCPUs (AMD EPYC).", "rev-vdW-DF2 single point on a slab in our DFT code, with a search for lower electronic states, 6 runs (64 to 116 atoms): 18 to 371 s each on 16 vCPUs (AMD EPYC).", "r²SCAN+rVV10 single point on a slab in our DFT code, with a search for lower electronic states, 5 runs (64 to 116 atoms): 101 to 136 s each on 16 vCPUs (AMD EPYC).", "optB88-vdW single point on a slab in our DFT code, with a search for lower electronic states, 5 runs (64 to 116 atoms): 40 to 66 s each on 16 vCPUs (AMD EPYC).", "RPBE single point on a slab in our DFT code, with a search for lower electronic states, 5 runs (64 to 116 atoms): 29 to 39 s each on 16 vCPUs (AMD EPYC)."]}